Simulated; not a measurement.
{"material": "ScH₂ on β-Ga₂O₃(010)", "family": "contacts to zinc oxide and gallium oxide", "design": {"semiconductor": "beta-Ga2O3", "face": "(010)", "contact": "ScH2"}, "name": "ScH₂ on β-Ga₂O₃(010)", "semiconductor": "beta-Ga2O3", "semiconductor_face": "(010)", "contact": "ScH2", "contact_structure": "relaxed from COD 9009038", "contact_space_group": "Fm-3m", "spin": "none, so any magnetic order is left out", "terminating_element": null, "segregated_element": null, "method": "Periodic cells of alternating semiconductor and contact, each with two interfaces and its own orientation of the contact, which takes the strain. The learned potential PET-MAD chose each cell's endings and arrangement. The DFT code then relaxed all but the semiconductor's middle in r²SCAN (PAW, 480 eV). A barrier joins r²SCAN's Fermi level to the bulk's HSE06 band edges through the electrostatic potential in that middle. It and the interface energy are means of the cell's two interfaces. The interface energy is against the bulk semiconductor and the strained contact, whose strain energy is the learned potential's, at the chemical potentials given, which are in the middle of any range that is left free, and against the pure element for any added atoms. That with no reservoir has each cell at the potentials that favour it least, of those that the two crystals allow. A relaxation has settled once its forces are under 0.12 eV/Å and the next step promises under 0.03 eV, or once they are under 0.35 eV/Å and two steps have gained under 0.03 eV.", "check_against_measurements": {"summary": "This method failed its comparison with measurements on such contacts. Against published electron barriers of 28 contacts on ZnO and β-Ga₂O₃, it was 0.57 eV off (root mean square), and 0.28 eV too low on average. The difference between two contacts was 0.75 eV off, which is worse than the 0.25 eV of predicting none, as it makes barriers vary with the metal far more than measured ones do. Compounds and interface energies are unchecked. That comparison came before the search was made to favour stoichiometric faces, and a rerun of most of its cases was still worse than predicting none. The calculated gaps of ZnO and β-Ga₂O₃ are only 2.50 and 4.19 eV, against a measured 3.35 (as quoted in Allen's thesis, University of Canterbury, 2008) and 4.88 (as quoted by Mock et al., Physical Review B 96, 245205, 2017), so hole barriers are probably too low. So these values are this method's, and aren't known to be a real contact's.", "properties": {}}, "notes": ["every interface is clean and at 0 K; the search lets the outer 3 to 4 Å of each crystal mix, which for a reactive metal can take up most or all of the contact, as that may be only 11 Å thick", "the search is short and can miss the lowest arrangement, and the barriers have no image lowering or band bending", "the k-mesh is shifted to leave out the zone's centre, so states at a band's very edge aren't sampled; a negative barrier means that the Fermi level lies in the band, and its size is rough", "in choosing the cells, any more or less O than a stoichiometric face has was priced at whichever end of the semiconductor's range of chemical potentials favours it least"], "caution": "Some of these results are doubtful; see the notes after them.", "electron_barrier_eV": -0.03, "hole_barrier_eV": 4.22, "hse06_band_gap_eV": 4.19, "interface_energy_J_per_m2": -1.32, "interface_energy_with_no_reservoir_J_per_m2": 0.18, "values_are": "means over the cells", "cells_without_a_result": 0, "barrier_standard_error_eV": 0.34, "barrier_standard_error_is": "from the difference between a cell's two interfaces", "chemical_potentials_against_the_elements_eV": {"Ga": -2.61, "O": -1.74, "Sc": -1.14, "H": -0.57}, "cells": [{"contact_face": "(111)", "contact_strains_percent": [1.0, -0.4], "area_angstrom2": 69.1, "formula": "H55Ga63O97Sc35", "electron_barrier_eV": -0.03, "hole_barrier_eV": 4.22, "interface_energy_J_per_m2": -1.32, "rough_electron_barriers_at_the_semiconductors_upper_and_lower_faces_from_the_field_in_its_middle_eV": [-0.37, 0.31], "depth_of_the_deepest_atom_whose_bonding_differs_from_the_bulks_angstrom": 4.6, "k_mesh": [6, 2, 1], "largest_force_eV_per_angstrom": 0.102, "relaxation_settled": true, "thickest_mixed_layer_angstrom": 1.6, "contact_atoms": 90, "contact_atoms_over_3.6_angstrom_from_the_semiconductors": 36, "structure_from_the_learned_potential": {"lattice_angstrom": [[5.808, 0.0, 0.0], [2.884, 11.902, 0.0], [0.907, -2.225, 38.091]], "species": ["Sc", "Sc", "Sc", "Sc", "Sc", "Sc", "Sc", "H", "H", "H", "H", "H", "H", "H", "H", "O", "O", "O", "H", "H", "H", "H", "Sc", "Sc", "Sc", "Sc", "Sc", "Sc", "Sc", "H", "O", "O", "O", "Ga", "Ga", "Ga", "Ga", "O", "O", "Ga", "Ga", "O", "O", "Ga", "O", "Ga", "O", "O", "Ga", "O", "Ga", "O", "O", "O", "O", "Ga", "Ga", "O", "O", "Ga", "O", "O", "O", "Ga", "O", "Ga", "Ga", "Ga", "Ga", "Ga", "Ga", "O", "O", "O", "O", "O", "O", "Ga", "Ga", "Ga", "Ga", "O", "O", "O", "O", "O", "O", "Ga", "Ga", "Ga", "Ga", "O", "O", "O", "O", "O", "O", "Ga", "Ga", "Ga", "Ga", "O", "O", "O", "O", "O", "O", "Ga", "Ga", "Ga", "Ga", "O", "O", "O", "O", "O", "O", "Ga", "Ga", "Ga", "Ga", "O", "O", "O", "O", "O", "O", "Ga", "Ga", "Ga", "Ga", "O", "O", "O", "O", "O", "O", "Ga", "Ga", "Ga", "Ga", "O", "O", "O", "O", "O", "O", "Ga", "Ga", "Ga", "Ga", "O", "O", "O", "O", "O", "O", "Ga", "Ga", "O", "O", "Ga", "O", "Ga", "O", "O", "O", "Ga", "Ga", "O", "O", "O", "O", "Ga", "O", "Ga", "O", "Ga", "O", "Ga", "Ga", "O", "O", "O", "O", "O", "Sc", "Sc", "Sc", "Sc", "Sc", "Sc", "Sc", "H", "H", "O", "H", "H", "H", "H", "H", "H", "H", "H", "H", "H", "H", "H", "Sc", "Sc", "Sc", "Sc", "Sc", "Sc", "Sc", "H", "H", "H", "H", "H", "H", "H", "H", "H", "H", "H", "H", "H", "H", "Sc", "Sc", "Sc", "Sc", "Sc", "Sc", "Sc", "H", "H", "H", "H", "H", "H", "H", "H", "H", "H", "H", "H", "H", "H"], "cartesian_positions_angstrom": [[2.262, 1.487, -17.164], [8.062, 11.656, -17.128], [5.201, 9.955, -17.105], [5.195, 3.18, -17.111], [2.318, 8.188, -17.106], [2.328, 4.915, -17.09], [5.187, 6.572, -17.082], [4.15, 1.491, -16.528], [7.199, 9.868, -16.514], [7.114, 6.542, -16.453], [4.196, 11.683, -16.459], [4.253, 8.312, -16.448], [4.302, 4.858, -16.435], [1.38, 3.204, -16.402], [3.422, 6.58, -15.817], [7.912, 11.691, -15.053], [5.287, 9.988, -15.02], [5.174, 3.127, -15.011], [2.345, 4.838, -15.001], [2.151, 8.202, -14.998], [2.154, 1.429, -14.993], [5.475, 6.689, -14.997], [4.1, 1.518, -14.387], [4.029, 11.477, -14.312], [4.214, 8.308, -14.311], [4.418, 4.993, -14.331], [1.271, 3.254, -14.303], [7.174, 9.923, -14.269], [7.329, 6.485, -13.858], [3.204, 3.464, -13.49], [3.222, 9.829, -13.449], [6.247, 4.874, -13.392], [3.526, 6.586, -13.248], [5.8, 1.333, -12.355], [3.108, 0.048, -12.087], [6.188, 8.385, -12.073], [3.981, 2.979, -11.755], [7.346, 6.654, -11.647], [4.462, 4.809, -11.242], [3.434, 6.482, -11.167], [6.262, 5.305, -10.862], [4.747, 0.006, -10.831], [4.826, 7.759, -10.783], [1.456, 2.069, -10.606], [1.723, 4.018, -10.565], [7.47, 9.968, -10.573], [2.07, 0.119, -10.478], [3.374, 2.43, -9.801], [4.555, 1.06, -9.278], [3.039, 6.088, -9.281], [4.479, 10.881, -9.146], [2.874, 9.957, -9.134], [6.007, 9.776, -9.107], [5.992, 5.964, -9.12], [6.182, 1.938, -9.05], [2.928, 4.214, -9.041], [5.604, 7.828, -8.998], [4.322, 0.096, -7.722], [4.201, 4.018, -7.628], [2.878, 7.03, -7.685], [7.124, 8.019, -7.651], [4.439, 11.862, -7.575], [1.612, 3.858, -7.625], [5.822, 4.876, -7.64], [4.466, 7.945, -7.542], [7.364, 10.016, -7.593], [1.287, 1.856, -7.422], [4.362, 10.798, -6.053], [4.309, 1.028, -6.099], [3.0, 4.099, -6.04], [5.725, 7.825, -6.026], [2.732, 9.97, -6.103], [5.882, 1.985, -6.031], [5.953, 9.838, -6.11], [2.752, 2.066, -6.13], [2.839, 6.018, -6.134], [5.859, 5.892, -6.109], [5.802, 4.873, -4.557], [2.89, 7.029, -4.557], [7.328, 10.013, -4.557], [1.364, 1.888, -4.557], [4.192, 3.996, -4.557], [4.5, 7.906, -4.557], [1.58, 3.888, -4.557], [7.111, 8.013, -4.557], [4.309, 0.045, -4.557], [4.382, 11.857, -4.557], [4.339, 10.824, -3.038], [4.352, 1.078, -3.038], [2.982, 4.062, -3.038], [5.709, 7.839, -3.038], [2.729, 9.947, -3.038], [5.962, 1.955, -3.038], [5.926, 9.839, -3.038], [2.766, 2.062, -3.038], [2.847, 5.996, -3.038], [5.844, 5.906, -3.038], [5.802, 4.873, -1.519], [2.89, 7.029, -1.519], [7.328, 10.013, -1.519], [1.364, 1.888, -1.519], [4.192, 3.996, -1.519], [4.5, 7.906, -1.519], [1.58, 3.888, -1.519], [7.111, 8.013, -1.519], [4.309, 0.045, -1.519], [4.382, 11.857, -1.519], [4.339, 10.824, 0.0], [4.352, 1.078, 0.0], [2.982, 4.062, 0.0], [5.709, 7.839, 0.0], [2.729, 9.947, 0.0], [5.962, 1.955, 0.0], [5.926, 9.839, 0.0], [2.766, 2.062, 0.0], [2.847, 5.996, 0.0], [5.844, 5.906, 0.0], [5.802, 4.873, 1.519], [2.89, 7.029, 1.519], [7.328, 10.013, 1.519], [1.364, 1.888, 1.519], [4.192, 3.996, 1.519], [4.5, 7.906, 1.519], [1.58, 3.888, 1.519], [7.111, 8.013, 1.519], [4.309, 0.045, 1.519], [4.382, 11.857, 1.519], [4.339, 10.824, 3.038], [4.352, 1.078, 3.038], [2.982, 4.062, 3.038], [5.709, 7.839, 3.038], [2.729, 9.947, 3.038], [5.962, 1.955, 3.038], [5.926, 9.839, 3.038], [2.766, 2.062, 3.038], [2.847, 5.996, 3.038], [5.844, 5.906, 3.038], [5.802, 4.873, 4.557], [2.89, 7.029, 4.557], [7.328, 10.013, 4.557], [1.364, 1.888, 4.557], [4.192, 3.996, 4.557], [4.5, 7.906, 4.557], [1.58, 3.888, 4.557], [7.111, 8.013, 4.557], [4.309, 0.045, 4.557], [4.382, 11.857, 4.557], [4.414, 10.865, 6.103], [4.336, 1.048, 6.11], [2.976, 4.062, 6.016], [5.721, 7.822, 5.99], [2.826, 9.951, 6.012], [5.946, 1.92, 6.115], [5.978, 9.862, 6.114], [2.758, 2.068, 6.149], [2.793, 5.977, 6.11], [5.807, 5.884, 6.133], [7.483, 10.1, 7.426], [1.365, 1.782, 7.555], [4.374, 7.971, 7.489], [7.098, 8.093, 7.536], [2.811, 7.001, 7.638], [1.385, 3.776, 7.681], [5.697, 4.897, 7.691], [4.264, 0.065, 7.689], [4.369, 11.788, 7.71], [4.083, 4.024, 7.682], [5.581, 7.892, 8.851], [2.738, 4.107, 9.011], [5.775, 6.079, 9.139], [2.544, 10.044, 9.184], [2.732, 6.001, 9.209], [2.741, 2.129, 9.261], [4.09, 0.806, 9.482], [5.988, 1.22, 9.449], [3.941, 11.298, 9.537], [5.838, 11.235, 10.054], [6.763, 9.528, 10.074], [1.356, 4.097, 10.486], [7.1, 6.1, 10.526], [1.341, 2.185, 10.712], [4.18, 0.976, 11.638], [3.884, 11.068, 11.643], [4.164, 4.386, 11.716], [7.032, 9.536, 11.897], [4.132, 7.778, 11.942], [5.919, 11.291, 12.348], [6.049, 4.315, 12.514], [3.417, 2.717, 12.651], [3.353, 6.037, 12.686], [3.166, 9.396, 12.685], [6.022, 7.837, 12.725], [5.986, 0.805, 12.753], [2.134, 4.307, 13.288], [5.318, 6.048, 13.346], [5.31, 2.633, 13.372], [2.184, 0.972, 13.374], [2.132, 7.675, 13.429], [5.094, 9.544, 13.439], [7.893, 11.157, 13.485], [4.034, 4.581, 14.216], [6.054, 11.156, 14.718], [3.156, 9.433, 14.726], [6.05, 7.766, 14.739], [3.176, 2.607, 14.736], [3.153, 6.185, 14.751], [0.304, 0.874, 14.806], [6.18, 4.397, 14.782], [2.299, 4.376, 15.409], [5.111, 6.007, 15.444], [5.155, 2.663, 15.459], [2.236, 0.918, 15.469], [2.192, 7.759, 15.487], [5.098, 9.468, 15.488], [7.99, 11.133, 15.495], [4.153, 7.748, 16.15], [7.06, 6.044, 16.127], [4.197, 4.32, 16.215], [4.136, 11.141, 16.152], [7.032, 9.442, 16.151], [1.279, 2.655, 16.094], [4.181, 0.965, 16.126], [8.009, 11.15, 17.546], [5.106, 9.444, 17.54], [2.212, 7.739, 17.538], [5.154, 2.644, 17.533], [2.232, 0.95, 17.523], [5.134, 6.043, 17.519], [2.235, 4.344, 17.502], [4.167, 0.951, 18.217], [4.141, 11.148, 18.219], [7.044, 9.442, 18.218], [4.177, 4.342, 18.21], [1.28, 2.645, 18.212], [4.155, 7.74, 18.212], [7.07, 6.037, 18.209], [3.175, 9.435, 18.905], [6.097, 7.731, 18.909], [3.198, 6.036, 18.917], [0.3, 0.951, 18.909], [6.08, 11.149, 18.906], [6.129, 4.34, 18.918], [3.208, 2.648, 18.918], [4.17, 0.969, 20.306], [4.111, 11.15, 20.325], [7.039, 9.431, 20.325], [4.193, 4.331, 20.215], [1.283, 2.64, 20.312], [4.165, 7.736, 20.31], [7.077, 6.036, 20.319]]}, "structure_relaxed_in_r2scan": {"lattice_angstrom": [[5.808, 0.0, 0.0], [2.884, 11.902, 0.0], [0.888, -2.256, 38.101]], "species": ["Sc", "Sc", "Sc", "Sc", "Sc", "Sc", "Sc", "H", "H", "H", "H", "H", "H", "H", "H", "O", "O", "O", "H", "H", "H", "H", "Sc", "Sc", "Sc", "Sc", "Sc", "Sc", "Sc", "H", "O", "O", "O", "Ga", "Ga", "Ga", "Ga", "O", "O", "Ga", "Ga", "O", "O", "Ga", "O", "Ga", "O", "O", "Ga", "O", "Ga", "O", "O", "O", "O", "Ga", "Ga", "O", "O", "Ga", "O", "O", "O", "Ga", "O", "Ga", "Ga", "Ga", "Ga", "Ga", "Ga", "O", "O", "O", "O", "O", "O", "Ga", "Ga", "Ga", "Ga", "O", "O", "O", "O", "O", "O", "Ga", "Ga", "Ga", "Ga", "O", "O", "O", "O", "O", "O", "Ga", "Ga", "Ga", "Ga", "O", "O", "O", "O", "O", "O", "Ga", "Ga", "Ga", "Ga", "O", "O", "O", "O", "O", "O", "Ga", "Ga", "Ga", "Ga", "O", "O", "O", "O", "O", "O", "Ga", "Ga", "Ga", "Ga", "O", "O", "O", "O", "O", "O", "Ga", "Ga", "Ga", "Ga", "O", "O", "O", "O", "O", "O", "Ga", "Ga", "Ga", "Ga", "O", "O", "O", "O", "O", "O", "Ga", "Ga", "O", "O", "Ga", "O", "Ga", "O", "O", "O", "Ga", "Ga", "O", "O", "O", "O", "Ga", "O", "Ga", "O", "Ga", "O", "Ga", "Ga", "O", "O", "O", "O", "O", "Sc", "Sc", "Sc", "Sc", "Sc", "Sc", "Sc", "H", "H", "O", "H", "H", "H", "H", "H", "H", "H", "H", "H", "H", "H", "H", "Sc", "Sc", "Sc", "Sc", "Sc", "Sc", "Sc", "H", "H", "H", "H", "H", "H", "H", "H", "H", "H", "H", "H", "H", "H", "Sc", "Sc", "Sc", "Sc", "Sc", "Sc", "Sc", "H", "H", "H", "H", "H", "H", "H", "H", "H", "H", "H", "H", "H", "H"], "cartesian_positions_angstrom": [[2.313, 1.525, -17.266], [8.107, 11.675, -17.17], [5.193, 9.987, -17.143], [5.21, 3.25, -17.206], [2.356, 8.243, -17.165], [2.355, 4.95, -17.173], [5.238, 6.61, -17.141], [4.169, 1.526, -16.593], [7.23, 9.913, -16.514], [7.163, 6.579, -16.502], [4.23, 11.731, -16.47], [4.27, 8.337, -16.48], [4.327, 4.913, -16.506], [1.439, 3.24, -16.541], [3.508, 6.618, -15.718], [7.938, 11.785, -15.049], [5.314, 9.986, -15.03], [5.246, 3.139, -15.158], [2.453, 4.907, -15.05], [2.144, 8.208, -15.016], [2.189, 1.46, -15.102], [5.552, 6.792, -15.027], [4.125, 1.619, -14.477], [4.054, 11.478, -14.354], [4.201, 8.331, -14.366], [4.484, 5.046, -14.437], [1.286, 3.369, -14.507], [7.216, 10.004, -14.391], [7.41, 6.469, -13.945], [3.289, 3.395, -13.543], [3.206, 9.844, -13.485], [6.298, 4.916, -13.474], [3.587, 6.594, -13.222], [6.158, 1.613, -12.564], [2.995, 0.252, -12.041], [6.232, 8.341, -12.031], [4.068, 2.896, -11.911], [7.354, 6.621, -11.67], [4.491, 4.77, -11.233], [3.461, 6.423, -11.207], [6.273, 5.271, -10.869], [4.413, -0.072, -10.664], [4.82, 7.73, -10.798], [1.359, 2.038, -10.492], [1.723, 3.994, -10.49], [7.383, 9.957, -10.514], [1.714, -0.009, -10.604], [2.816, 2.13, -9.054], [4.361, 1.048, -9.195], [3.04, 6.066, -9.278], [4.391, 10.834, -9.171], [2.809, 9.875, -9.068], [5.927, 9.732, -9.057], [6.004, 5.982, -9.119], [5.939, 1.988, -9.006], [2.861, 4.171, -8.999], [5.546, 7.817, -9.012], [4.312, 0.02, -7.632], [4.174, 4.064, -7.616], [2.843, 7.0, -7.695], [7.093, 7.998, -7.586], [4.398, 11.838, -7.604], [1.564, 3.924, -7.539], [5.79, 4.909, -7.642], [4.438, 7.9, -7.528], [7.352, 9.99, -7.565], [1.376, 1.864, -7.549], [4.35, 10.818, -6.082], [4.353, 1.052, -6.107], [2.98, 4.087, -6.057], [5.713, 7.826, -6.053], [2.737, 9.947, -6.056], [5.958, 1.945, -6.057], [5.933, 9.83, -6.062], [2.776, 2.068, -6.074], [2.828, 6.014, -6.105], [5.826, 5.901, -6.08], [5.802, 4.873, -4.557], [2.89, 7.029, -4.557], [7.328, 10.013, -4.557], [1.364, 1.888, -4.557], [4.192, 3.996, -4.557], [4.5, 7.906, -4.557], [1.58, 3.888, -4.557], [7.111, 8.013, -4.557], [4.309, 0.045, -4.557], [4.382, 11.857, -4.557], [4.339, 10.824, -3.038], [4.352, 1.078, -3.038], [2.982, 4.062, -3.038], [5.709, 7.839, -3.038], [2.729, 9.947, -3.038], [5.962, 1.955, -3.038], [5.926, 9.839, -3.038], [2.766, 2.062, -3.038], [2.847, 5.996, -3.038], [5.844, 5.906, -3.038], [5.802, 4.873, -1.519], [2.89, 7.029, -1.519], [7.328, 10.013, -1.519], [1.364, 1.888, -1.519], [4.192, 3.996, -1.519], [4.5, 7.906, -1.519], [1.58, 3.888, -1.519], [7.111, 8.013, -1.519], [4.309, 0.045, -1.519], [4.382, 11.857, -1.519], [4.339, 10.824, 0.0], [4.352, 1.078, 0.0], [2.982, 4.062, 0.0], [5.709, 7.839, 0.0], [2.729, 9.947, 0.0], [5.962, 1.955, 0.0], [5.926, 9.839, 0.0], [2.766, 2.062, 0.0], [2.847, 5.996, 0.0], [5.844, 5.906, 0.0], [5.802, 4.873, 1.519], [2.89, 7.029, 1.519], [7.328, 10.013, 1.519], [1.364, 1.888, 1.519], [4.192, 3.996, 1.519], [4.5, 7.906, 1.519], [1.58, 3.888, 1.519], [7.111, 8.013, 1.519], [4.309, 0.045, 1.519], [4.382, 11.857, 1.519], [4.339, 10.824, 3.038], [4.352, 1.078, 3.038], [2.982, 4.062, 3.038], [5.709, 7.839, 3.038], [2.729, 9.947, 3.038], [5.962, 1.955, 3.038], [5.926, 9.839, 3.038], [2.766, 2.062, 3.038], [2.847, 5.996, 3.038], [5.844, 5.906, 3.038], [5.802, 4.873, 4.557], [2.89, 7.029, 4.557], [7.328, 10.013, 4.557], [1.364, 1.888, 4.557], [4.192, 3.996, 4.557], [4.5, 7.906, 4.557], [1.58, 3.888, 4.557], [7.111, 8.013, 4.557], [4.309, 0.045, 4.557], [4.382, 11.857, 4.557], [4.414, 10.867, 6.123], [4.327, 1.05, 6.134], [2.966, 4.048, 6.048], [5.718, 7.834, 6.023], [2.82, 9.958, 5.992], [5.944, 1.918, 6.097], [5.976, 9.861, 6.074], [2.742, 2.06, 6.111], [2.809, 5.978, 6.088], [5.806, 5.891, 6.106], [7.498, 10.109, 7.436], [1.323, 1.772, 7.598], [4.393, 7.963, 7.497], [7.109, 8.082, 7.498], [2.822, 7.0, 7.635], [1.421, 3.802, 7.624], [5.715, 4.902, 7.677], [4.248, 0.061, 7.679], [4.341, 11.775, 7.707], [4.105, 4.02, 7.652], [5.593, 7.887, 8.902], [2.768, 4.1, 9.013], [5.749, 6.055, 9.114], [2.538, 10.038, 9.166], [2.724, 5.995, 9.168], [2.739, 2.145, 9.226], [4.093, 0.841, 9.541], [5.992, 1.309, 9.356], [3.93, 11.309, 9.592], [5.837, 11.262, 10.002], [6.714, 9.594, 10.058], [1.429, 4.109, 10.471], [7.091, 6.057, 10.508], [1.324, 2.207, 10.698], [4.208, 1.005, 11.559], [3.85, 11.079, 11.558], [4.218, 4.413, 11.719], [7.038, 9.484, 11.838], [4.187, 7.783, 11.854], [5.962, 11.268, 12.532], [6.036, 4.38, 12.685], [3.5, 2.717, 12.65], [3.401, 6.079, 12.687], [3.189, 9.392, 12.671], [6.025, 7.87, 12.767], [6.008, 0.747, 12.775], [2.168, 4.229, 13.276], [5.29, 6.11, 13.386], [5.41, 2.621, 13.346], [2.184, 1.03, 13.359], [2.195, 7.705, 13.403], [5.108, 9.544, 13.42], [7.874, 11.101, 13.443], [4.104, 4.542, 14.203], [6.062, 11.152, 14.678], [3.145, 9.44, 14.746], [6.086, 7.773, 14.778], [3.183, 2.603, 14.709], [3.182, 6.148, 14.763], [0.294, 0.876, 14.821], [6.208, 4.428, 14.75], [2.31, 4.39, 15.406], [5.13, 6.023, 15.439], [5.147, 2.66, 15.425], [2.263, 0.896, 15.433], [2.238, 7.734, 15.444], [5.09, 9.492, 15.436], [7.985, 11.133, 15.44], [4.176, 7.754, 16.144], [7.082, 6.04, 16.141], [4.204, 4.348, 16.211], [4.128, 11.148, 16.152], [7.034, 9.426, 16.138], [1.302, 2.662, 16.056], [4.185, 0.962, 16.113], [8.013, 11.139, 17.505], [5.099, 9.443, 17.493], [2.219, 7.749, 17.511], [5.16, 2.647, 17.495], [2.225, 0.944, 17.478], [5.145, 6.067, 17.495], [2.246, 4.36, 17.472], [4.161, 0.958, 18.168], [4.139, 11.151, 18.193], [7.038, 9.442, 18.21], [4.195, 4.345, 18.197], [1.284, 2.659, 18.168], [4.163, 7.75, 18.217], [7.073, 6.039, 18.198], [3.173, 9.445, 18.861], [6.105, 7.732, 18.867], [3.21, 6.035, 18.894], [0.304, 0.962, 18.817], [6.088, 11.161, 18.84], [6.139, 4.347, 18.897], [3.212, 2.662, 18.874], [4.167, 0.97, 20.224], [4.122, 11.156, 20.294], [7.048, 9.436, 20.295], [4.205, 4.341, 20.203], [1.294, 2.679, 20.243], [4.158, 7.726, 20.282], [7.094, 6.036, 20.31]]}}], "notes_on_the_results": {"notes": ["at electron barriers under 0.31 eV the Fermi level is inside r²SCAN's own conduction band, whose electrons may hold the barrier up", "in its cell the two crystals have mixed, so the interface isn't abrupt: the barrier there is that of the mixed layer found, and not of the contact's own crystal and face, and the interface energy includes the heat of that reaction, as far as this thin cell and short search let it go", "the search could add or remove atoms at the chemical potentials given, as if from a reservoir, and the interface energy includes what that gained; had the two crystals been their only source, with pure elements left over, the same cells would give 0.18 J/m², or less if those elements reacted in turn", "the valence edge is the highest level on the k-mesh, without spin–orbit coupling, so the gap and the hole barrier may be a little over this method's converged values"]}, "run_times": ["structure search with the learned potential PET-MAD (250 atoms): 1,306 s on 16 vCPUs (AMD EPYC).", "r²SCAN relaxation (250 atoms): 336 s on 16 vCPUs (Intel Xeon).", "r²SCAN single point (250 atoms): 1,833 s on 16 vCPUs (Intel Xeon)."]}